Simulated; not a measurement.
{"formula": "Ba2(CN2)BrCl", "space_group": "Cm", "property": "refractive index and optical absorption", "method": {"name": "r²SCAN+rVV10 by independent particles, moved to HSE06's gap, without excitons, local fields, phonons or spin–orbit coupling", "program": "dft", "known_error": "In our tests on 54 crystals with direct gaps over 1.2 eV, it missed the refractive index measured below the gap by 3% on average, while Abbe numbers were about a quarter too high, and absorption near the edge was often only half the measured."}, "notes": ["Local fields, which are strong in a molecule or a molecular ion, would lower the index most along its bonds, and can halve the birefringence.", "The onsets rest on HSE06's gap, which is too narrow in such halides, and leave out excitons, which lower a real edge and so take back part of that error. In our tests on five, that gap lay from 1.5 eV under the measured edge of absorption to 0.3 above it.", "Coordinates of k are in the reciprocal axes of the conventional cell.", "The remaining notes are on the crystal's structure and ground state.", "The gap in r²SCAN+rVV10 is typically 20 to 30% too narrow, by our tests."], "values": {"refractive_index_at_long_wavelengths": 1.79, "electronic_permittivity": 3.21, "refractive_index_at_589_nm": 1.82, "refractive_index_at_589_nm_by_polarisation": {"along b": 1.74, "at 23° from c": 1.74, "at 16° from a": 1.98}, "birefringence_at_long_wavelengths": 0.22, "birefringence_at_589_nm": 0.242, "abbe_number": 35, "onset_of_direct_absorption_at_1_per_μm_eV": 5.34, "onset_above_band_gap_eV": 0.2, "onset_of_direct_absorption_at_10_per_μm_eV": 5.47, "direct_absorption_at_589_nm_per_μm": 0, "efficiency_of_an_ideal_solar_cell_0.5_μm_thick_by_direct_absorption_percent": 0.0}, "structure": {"cell": {"a": 10.203, "b": 4.607, "c": 7.613, "beta": 96.79}, "sites": [["Ba", "2a", 0, 0, 0], ["Ba", "2a", 0.3536, 0, 0.5566], ["C", "2a", 0.6765, 0, 0.7773], ["N", "2a", 0.5654, 0, 0.8257], ["N", "2a", 0.7877, 0, 0.7294], ["Br", "2a", 0.3091, 0, 0.1257], ["Cl", "2a", 0.042, 0, 0.4321]], "relaxed_in": "r²SCAN+rVV10", "starting_structure": "a calculated one from the Open Quantum Materials Database"}, "ground_state": {"method": "r²SCAN+rVV10", "program": "dft", "energy_above_hull_meV_per_atom": 11, "magnetic_order": "none"}, "notes_on_the_results": {"notes": ["Every transition is moved up by 0.88 eV, which makes the least direct gap 5.33 eV, as in HSE06. The band gap in HSE06 is 5.14 eV, and without phonons nothing is absorbed between the two.", "The transition across r²SCAN+rVV10's least direct gap, at a point near k = (1, 0.25, 0), is weak: its Kane energy 2|p|²/m is 0.19 eV, as a mean over polarisations. The first transition at that point whose mean Kane energy is 1 eV or more lies 1.05 eV higher.", "The polarisations' onsets lie close together: their spread, from where one reaches 1 per μm to where all do, is 0.03 eV.", "Up to 12 eV, the mean ε₂, smoothed by 0.1 eV, has peaks of 2.0 at 6.5 eV and 4.8 at 8.8 eV."]}, "run_times": {"this_property": ["HSE06 single point with band energies (7 atoms, 30 k-points, bands at 6 k-points): 7 s on 16 vCPUs (AMD EPYC).", "r²SCAN+rVV10 single point with independent-particle optics (7 atoms, 96 k-points, 24-point k-mesh for the optics, 67 bands, k·p interpolation between the k-points): 39 s on 4 vCPUs (Intel Xeon).", "r²SCAN+rVV10 single point with independent-particle optics (7 atoms, 96 k-points, 1 k-point for the optics, 27 empty bands): 45 s on 4 vCPUs (Intel Xeon).", "Together these used 7.5 vCPU-minutes."]}}